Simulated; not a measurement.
{"step": "CH2CCH* → CH2* + CHC*", "face": "NiSi₂(111)", "about": "Part of a network of reactions for the thermal atomic layer deposition of NiSi2 on itself. The slab was cut from the crystal at rev-vdW-DF2's lattice (a = 5.437 Å), and is 10.9 Å thick, with its lowest 50% of atoms held and Si outermost. In rev-vdW-DF2 it had the lowest surface energy of 18 endings of 9 low-index faces that aren't polar, each in its smallest cell, at chemical potentials midway between those of the film's equilibria with its two neighbouring solids. In rev-vdW-DF2's tests of this slab with Cl, CO and an adatom, a finer k-mesh than the energies' moved an energy of adsorption by up to 0.02 eV (2.5%), a wider cell (where the site was the same) by 0.009 eV (1.1%), and more held layers by 0.01 eV (1.2%), where the percentages are of those energies' mean size.", "method": "Plane-wave PAW DFT in our DFT code. rev-vdW-DF2 made the structures and vibrations, from starts that learned potentials proposed, and r²SCAN+rVV10, optB88-vdW and RPBE are single points on those structures. optB88-vdW is close kin to rev-vdW-DF2, so their agreement shows little, and RPBE has no dispersion, so it binds large fragments too weakly. A star marks what is adsorbed. Each fragment is alone in its cell on a clean face, where a film that grows is crowded and rough. Energies are electronic, with no zero-point energy unless they say so. The slab is Ni36Si72, with its lowest 54 atoms held, in a cell of 1.15 nm² by 27.5 Å, with a dipole correction. Its k-mesh is 2×2 shifted for structures and 3×3 shifted for energies, which are extrapolated from a Gaussian smearing of 0.2 eV. Each energy had a search for lower electronic states. rev-vdW-DF2's also tested for a magnet, and the other methods have spin only where it found one. Wavenumbers are with the slab held still, so by the reduced mass the stretch of a bond to one of its atoms is too low, by up to about half where that atom is much the lighter. Reactants and products are each at their lowest found, and apart, from runs that aren't among those timed here. Atoms count as bonded within 1.22 times the sum of their covalent radii plus 0.1 Å, and hollows of different stacking aren't told apart.", "search": "The learned potential PET-MAD began 18 scans and 40 guesses with the bonds half made, and refined the lowest, which it also tried at 24 other places. Another learned potential climbed from 32 copies of the lowest tops. DFT tried 2 of the lowest paths, and a lower one may exist. Moves between sites and conformers are taken to be faster than the step. One calculator jumped between all these structures, which is the likely cause of any warning on its trajectory's energy.", "known_errors": ["Against 15 barriers of small molecules on Ru, Rh, Ir and NiAl, derived from measurements (three are those of functionals that match molecular beams, one of them RPBE), the mean absolute error was 0.41 eV (46% of the mean size) in rev-vdW-DF2, 0.50 (55%) in r²SCAN+rVV10, 0.35 (39%) in optB88-vdW and 0.16 (18%) in RPBE. On average rev-vdW-DF2 put the 7 from the gas 0.56 eV (77%) too low, the 5 splittings on the surface 0.29 eV (31%) too low and the 3 recombinations 0.28 eV (22%) too high. In rev-vdW-DF2, 29 differences between them of over 0.2 eV (0.87 on average) were 58% off, and 86% had the right sign. So rev-vdW-DF2 missed our pass mark (0.2 eV and 25%, with differences under 50% off and 85% right in sign). RPBE met it. Trends between faces are barely tested. No measured case had a halogen, a precursor or a large ligand, or was on Mo or a silicide.", "A random 162 steps were searched again on PET-MAD alone, about three times as hard and from another seed. In rev-vdW-DF2 its top was over 0.1 eV lower (about 14% of a typical barrier) in 24, and that much higher in 11. Only 10 of the lower ones were converged saddles that lead to the products, and those were at most 0.5 eV lower.", "As a test of the program alone, VASP made r²SCAN+rVV10 single points on the same structures for 1099 steps of smaller fragments without spin. Its barriers differed from our DFT code's by a mean 0.004 eV (0.6% of their mean size), and by at most 0.03."], "outcome": "The top is a saddle that was converged on DFT's forces, with a negative curvature along its mode. DFT relaxations from its two sides gave the structures before and after it. Those could stop at 0.05 eV/Å, so either may be a shelf and no true minimum.", "top_above_the_reactants_eV": {"r²SCAN+rVV10": 2.31, "optB88-vdW": 2.1, "RPBE": 2.15}, "reaction_energy_eV": {"rev-vdW-DF2": 1.14, "r²SCAN+rVV10": 1.25, "optB88-vdW": 1.07, "RPBE": 1.05, "range": "0.20 eV, 18% of their mean size (0.18 eV without RPBE)", "signs": "agree"}, "rates": {"about": "By transition-state theory, at kT/h over the highest in free energy of the top and the two sides, with no tunnelling, diffusion or count of equivalent paths. Where two fragments meet, a constant is per site, and is to be multiplied by both coverages. The adsorbate's atoms vibrate harmonically on a rigid slab, with imaginary modes and those under 50 cm⁻¹ raised to that, which understates the entropy of what is loosely bound.", "°C": [200, 300, 400], "forward": {"rev-vdW-DF2_zero_point_change_to_the_top_eV": -0.14, "rev-vdW-DF2_prefactor_over_the_top_at_300_°C_per_s": "4.8e+13", "log10_rate_constant_per_s": {"rev-vdW-DF2": [-8.2, -4.3, -1.5], "r²SCAN+rVV10": [-9.5, -5.3, -2.4], "optB88-vdW": [-7.3, -3.5, -0.8], "RPBE": [-7.8, -3.9, -1.2], "range": [2.2, 1.8, 1.6], "range_without_RPBE": [2.2, 1.8, 1.6]}}, "backward": {"rev-vdW-DF2_zero_point_change_to_the_top_eV": -0.05, "rev-vdW-DF2_prefactor_over_the_top_at_300_°C_per_s": "9.6e+12", "log10_rate_constant_per_s": {"rev-vdW-DF2": [2.3, 4.2, 5.6], "r²SCAN+rVV10": [2.2, 4.1, 5.5], "optB88-vdW": [2.4, 4.3, 5.6], "RPBE": [1.8, 3.8, 5.2], "range": [0.6, 0.5, 0.4], "range_without_RPBE": [0.2, 0.2, 0.1]}}}, "in_rev-vdW-DF2": {"apart": {"CH2CCH*": "C to 1 Ni and 1 Si (×2); C to 1 Si", "CH2*": "C to 1 Ni and 1 Si", "CHC*": "C to 1 Ni and 1 Si; C to 1 Si"}, "along_the_path": {"before": {"parting_C3–C4_Å": 1.52, "bonded": "C to 1 Ni and 1 Si (×2); C to 1 Si"}, "top": {"eV_against_the_top_on_the_structures_mesh": 0.0, "parting_C3–C4_Å": 2.83, "bonded": "C to 1 Ni and 1 Si (×2); C to 1 Si"}, "after": {"eV_against_the_top_on_the_structures_mesh": -0.78, "parting_C3–C4_Å": 3.63, "bonded": "C to 1 Ni and 1 Si (×3)"}}, "at_the_top": {"bonds_to_the_slab_Å": {"C1–Si(s)": [1.93], "C1–Ni(s)": [2.18], "C3–Si(s)": [1.82], "C3–Ni(s)": [2.06], "C4–Si(s)": [1.8]}, "own_bonds_Å": {"C1–H2": 1.1, "C1–C3": 1.35, "C4–H5": 1.09, "C4–H6": 1.09}, "bader_charge_e": -2.32, "bader_charges_e": {"C1": -0.66, "H2": 0.08, "C3": -0.9, "C4": -0.91, "H5": 0.04, "H6": 0.04}, "work_function_eV": {"clean": 4.74, "with_it": 4.64}, "d_band_centre_of_the_bonded_atoms_when_clean_eV": -2.67, "largest_move_of_a_slab_atom_Å": 0.17, "wavenumbers_cm-1": "228i 156 180 279 359 380 465 558 607 634 695 743 1068 1334 1394 2956 3032 3139", "structure_Å": "C1 0.00 0.00 1.29; H2 0.84 0.10 2.00; C3 -0.70 -1.14 1.16; C4 1.72 -2.44 1.84; H5 2.09 -3.39 2.25; H6 1.47 -1.69 2.60; Ni(s) 0.13 -0.86 -0.71; Si(s) -0.02 1.42 0.00; Si(s) -1.92 -2.01 0.12; Si(s) 1.97 -2.12 0.09"}}, "run_times": ["a search for a fragment's poses with the learned potential PET-MAD (114 atoms): 1,044 s on 16 vCPUs (AMD EPYC).", "a search for a step's saddles with the learned potential PET-MAD (114 atoms): 1,887 s on 16 vCPUs (AMD EPYC).", "rev-vdW-DF2 search for a saddle and its ends in our DFT code, with the learned potential PET-MAD choosing the steps, 2 runs (114 atoms): 128 to 1,509 s each on 16 vCPUs (AMD EPYC).", "rev-vdW-DF2 relaxation of a slab in our DFT code (108 atoms): 33 s on 16 vCPUs (AMD EPYC).", "rev-vdW-DF2 single point on a slab in our DFT code, with a search for lower electronic states, 3 runs (108 to 114 atoms): 26 to 380 s each on 16 vCPUs (AMD EPYC).", "r²SCAN+rVV10 single point on a slab in our DFT code, with a search for lower electronic states, 2 runs (108 to 114 atoms): 128 to 290 s each on 16 vCPUs (AMD EPYC).", "optB88-vdW single point on a slab in our DFT code, with a search for lower electronic states, 2 runs (108 to 114 atoms): 47 to 55 s each on 16 vCPUs (AMD EPYC).", "RPBE single point on a slab in our DFT code, with a search for lower electronic states, 2 runs (108 to 114 atoms): 45 to 46 s each on 16 vCPUs (AMD EPYC).", "searches for saddles and their ends with a learned potential, and not DFT (114 atoms): 21 s on one shared H100.", "rev-vdW-DF2 force constants of an adsorbate by finite differences in our DFT code (114 atoms): 599 s on 16 vCPUs (AMD EPYC)."]}